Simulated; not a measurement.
{"guest": "Sc", "face": "NiAl(100)", "about": "Sc in place of Ni, from the face inwards. That bears on whether it gathers at the face of a growing film of NiAl, or is buried in it. The face was cut from the crystal with a = 2.88 Å, with Al outermost.", "method": "Plane-wave PAW DFT in VASP 6.6.1, with its usual datasets at 450 eV. rev-vdW-DF2 made the structures, from the proposals of the learned potential PET-MAD. RPBE, BEEF-vdW and r²SCAN+rVV10 are single points on those, with all lengths scaled to each one's own lattice. The face is an ideal one, in a small cell with no other defect, and energies are electronic unless they say otherwise. The slab is Al40Ni32, 11.5 Å thick with its lowest 24 atoms held, in a cell of 0.66 nm² by 25 Å. Its k-mesh is 3×3 for structures and 4×4 shifted for energies, which are extrapolated from a Gaussian smearing of 0.2 eV, and have a dipole correction. The slab's runs have no spin, and each state was tested for a magnet from one start in rev-vdW-DF2. Against rev-vdW-DF2's, lengths are +1.3% in RPBE, +0.7% in BEEF-vdW, -0.7% in r²SCAN+rVV10. The guest is counted from solid Sc, and the atom that it replaces from ferromagnetic solid Ni, which needn't be in equilibrium with this compound.", "search": "One Ni atom was replaced in each of 2 of its planes. At each site, PET-MAD relaxed 32 starts up to 1.5 Å off the site, and DFT the lowest one or two that stayed within 2.4 Å of it and left the other atoms on theirs. Any structure in which whole planes of the film had slid was set aside, even if lower, since these values are for the unfaulted film. The guest may be lower between the atoms, on top of the face, or where a neighbour has filled the site, none of which is sought here, and nor is any barrier.", "known_errors": ["Our check against measurements, mostly quoted ones, had only lone atoms in pure metals, with no halogen and only two on a lattice site. It added the interstitials' zero-point energies. For the deepest H's energy against the enthalpy of solution in the bulk, in 14 cases (H), rev-vdW-DF2 was off by a mean 0.11 eV (24% of their mean size), and by 21% in the changes between them, which met our mark. The first figure is 42% in RPBE, 52% in BEEF-vdW and 23% in r²SCAN+rVV10. For the face's state against the deepest, beside the enthalpy of segregation, in 15 cases (C, S, Si and H), rev-vdW-DF2 was off by a mean 0.29 eV (23% of their mean size), and by 56% in the changes between them, which missed our mark. The first figure is 25% in RPBE, 25% in BEEF-vdW and 30% in r²SCAN+rVV10. Those on a lattice site were off by 0.70 eV (50%) and 0.75 eV (79%), against measurements that we had marked beforehand as weak.", "In random samples, the differences between a case's states and tops moved by a mean 0.01 eV (1% of their mean size) and at most 0.10 eV, in 174 cases, with two more k-points each way in rev-vdW-DF2. Lone atoms' formation energies then moved by a mean 0.01 eV (1% of their mean size) and at most 0.14 eV, in 171 cases. The Bader charges' grid wasn't tested.", "Our DFT code, a second code with its own datasets, differed on the energies between states and tops by a mean 0.02 eV (1% of their mean size) and at most 0.14 eV, in 122 cases, and in r²SCAN+rVV10 by a mean 0.02 eV (1% of their mean size) and at most 0.15 eV, in 122 cases. It didn't repeat the formation energies.", "On lattice sites, a larger slab moved those differences in rev-vdW-DF2 by a mean 0.11 eV (13% of their mean size) and at most 0.53 eV, in 18 cases, and the formation energies by a mean 0.09 eV (5% of their mean size) and at most 0.59 eV, in 20 cases.", "Between the atoms, a larger slab moved those differences in rev-vdW-DF2 by a mean 0.08 eV (4% of their mean size) and at most 0.37 eV, in 9 cases, and the formation energies by a mean 0.05 eV (4% of their mean size) and at most 0.20 eV, in 9 cases.", "With three times the starts, on the same potential, 1 of 119 states and 1 of 15 tops were new or over 0.05 eV lower."], "sites": [{"site_under_the_outermost_atoms_Å": 1.4, "the_guest_lies": "in the site", "formation_energy_eV": {"rev-vdW-DF2": 1.29, "RPBE": 1.29, "BEEF-vdW": 1.27, "r²SCAN+rVV10": 1.58, "range": "0.31 eV, 23% of their mean size", "signs": "agree"}, "energy_over_that_at_4.3_Å_eV": {"rev-vdW-DF2": -0.79, "RPBE": -0.77, "BEEF-vdW": -0.79, "r²SCAN+rVV10": -0.84, "range": "0.07 eV, 9% of their mean size", "signs": "agree"}, "in_rev-vdW-DF2": {"move_off_the_site_Å": 0.48, "height_over_the_clean_face's_outermost_atoms_Å": -0.88, "nearest_neighbours_Å": {"Al": [2.78, 2.78, 2.78, 2.78, 2.85, 2.85, 2.85, 2.85], "Ni": [2.8, 2.8, 2.82, 2.82, 3.38]}, "bader_charge_e": 1.19, "largest_move_of_a_film_atom_Å": 0.59, "it_and_its_neighbours_Å": "Sc 0.00 0.00 -0.88; Al 0.01 -2.48 0.38; Al -0.01 2.47 0.39; Al -2.48 0.01 0.38; Al 2.48 -0.01 0.39; Ni 1.96 1.96 -1.25; Ni -1.96 -1.97 -1.25; Ni -1.98 1.97 -1.27; Ni 1.97 -1.98 -1.27; Al 0.00 2.05 -2.86; Al 2.05 0.00 -2.86; Al -2.05 0.00 -2.86; Al 0.00 -2.05 -2.86; Ni 0.00 0.00 -4.26"}}, {"site_under_the_outermost_atoms_Å": 4.3, "the_guest_lies": "in the site", "formation_energy_eV": {"rev-vdW-DF2": 2.08, "RPBE": 2.06, "BEEF-vdW": 2.06, "r²SCAN+rVV10": 2.42, "range": "0.36 eV, 17% of their mean size", "signs": "agree"}, "in_rev-vdW-DF2": {"move_off_the_site_Å": 0.19, "height_over_the_clean_face's_outermost_atoms_Å": -4.11, "nearest_neighbours_Å": {"Ni": [2.59, 2.82, 2.82, 2.83, 2.83, 2.95], "Al": [2.71, 2.71, 2.71, 2.71, 2.72, 2.72, 2.72, 2.72]}, "bader_charge_e": 1.15, "largest_move_of_a_film_atom_Å": 0.4, "it_and_its_neighbours_Å": "Sc 0.00 0.00 -4.11; Ni 0.00 0.00 -1.52; Al 0.00 -2.14 -5.77; Al 2.14 0.00 -5.77; Al -2.14 0.00 -5.77; Al 0.00 2.14 -5.77; Al -2.26 0.00 -2.61; Al 0.00 2.26 -2.61; Al 2.26 0.01 -2.61; Al -0.01 -2.26 -2.61; Ni 1.99 -1.99 -4.21; Ni -2.00 2.00 -4.21; Ni 2.00 2.00 -4.21; Ni -2.00 -2.00 -4.21; Ni 0.00 0.00 -7.07"}}], "doubts": ["Some of these results are doubtful; see the notes after them."], "notes_on_the_results": {"doubts": ["The clean slab may be a magnet, as its test with spin gave no usable energy.", "The state at 1.4 Å isn't the lowest that was found. A structure with one of the film's atoms moved by over 1.5 Å lies 0.59 eV lower, in rev-vdW-DF2 on the structures' mesh, and such structures weren't sought for themselves."]}, "run_times": ["rev-vdW-DF2 single points on a crystal at several volumes in VASP, 3 runs (1 to 2 atoms): 356 to 442 s each on 16 vCPUs (AMD EPYC).", "RPBE single points on a crystal at several volumes in VASP, 3 runs (1 to 2 atoms): 28 to 56 s each on 16 vCPUs (AMD EPYC).", "BEEF-vdW single points on a crystal at several volumes in VASP, 3 runs (1 to 2 atoms): 380 to 589 s each on 16 vCPUs (AMD EPYC).", "r²SCAN+rVV10 single points on a crystal at several volumes in VASP, 3 runs (1 to 2 atoms): 86 to 231 s each on 16 vCPUs (AMD EPYC).", "a search with the learned potential PET-MAD, 3 runs (72 atoms): 48 to 93 s each on 16 vCPUs (AMD EPYC, Intel Xeon).", "rev-vdW-DF2 relaxation of a slab in VASP, with the learned potential PET-MAD choosing the steps, 6 runs (72 atoms): 341 to 1,110 s each on 16 vCPUs (AMD EPYC, Intel Xeon).", "rev-vdW-DF2 single point on a slab in VASP, with Bader's charges by critic2, 3 runs (72 atoms): 374 to 578 s each on 16 vCPUs (AMD EPYC, Intel Xeon).", "RPBE, BEEF-vdW and r²SCAN+rVV10 single points on a slab in VASP, 3 runs (72 atoms): 2,121 to 4,433 s each on 16 vCPUs (AMD EPYC, Intel Xeon).", "rev-vdW-DF2 test for spin in VASP, 3 runs (72 atoms): 5,121 to 6,926 s each on 16 vCPUs (AMD EPYC)."]}